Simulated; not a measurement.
{"formula": "NiI2", "space_group": "R-3m", "property": "relaxed structure and ground state", "method": {"name": "MS2", "program": "VASP 6.6.1", "in_general": "The crystal is relaxed with density functional theory in VASP, a plane-wave PAW code, using MS2, a meta-GGA functional, with spin. DFT starts from a learned potential's guess (PET-MAD or PET-OMat) where that lies near the starting structure, and from the starting structure too where the guess goes far. A few collinear magnetic orders are tried wherever a moment survives, and the relaxation keeps the starting symmetry unless such an order lowers it. All this is at 0 K, for perfectly ordered crystals, without zero-point energy, spin–orbit coupling, a Hubbard U or long-range dispersion forces. VASP gives the energies, forces and stresses, and our own optimiser moves the atoms and the cell, with the stress corrected for the finite cutoff. In our tests, runs on one structure settled in states up to 0.17 eV per atom apart, and volumes were up to 8% too small.", "caveats": ["Spin–orbit coupling, which is left out, may narrow this gap. In our tests on 207 iodides, pooled over methods from PBE and r²SCAN to hybrids and G₀W₀, it took 0.2 eV off the gap in the median, and up to 0.5."]}, "caution": "Some of these results are doubtful; see the notes after them.", "values": {"volume_Å3_per_atom": 30.99, "density_g_per_cm3": 5.58, "formation_energy_eV_per_atom": -0.312, "band_gap_eV": 1.28, "least_direct_gap_eV": 1.5, "magnetic_order": "antiferromagnetic", "net_spin_moment_μB_per_formula_unit": 0.0, "largest_atomic_spin_moment_μB": 1.44}, "structure": {"cell": {"a": 3.926, "c": 20.89}, "sites": [["Ni", "3a", 0, 0, 0], ["I", "6c", 0, 0, 0.2607]], "relaxed_in": "MS2", "starting_structure": "a calculated one from the Materials Project", "before_relaxation": {"space_group": "R-3m", "cell": {"a": 3.955, "c": 21.024}, "sites": [["Ni", "3a", 0, 0, 0], ["I", "6c", 0, 0, 0.2605]]}}, "notes_on_the_results": {"notes": ["Relaxed NiI₂: space group R-3m, 3 atoms in the primitive cell, 30.99 Å³ per atom, 5.58 g/cm³", "Neighbours: Ni has 6 I at 2.73 Å [NiI₆ octahedron]. I has 3 Ni at 2.73 Å. The shortest Ni–Ni distance is 3.93 Å.", "The strongest bonds, judged by their lengths, form layers, and the shortest contact between those is I–I at 4.54 Å.", "Formation energy: −0.312 eV per atom, from ferromagnetic fcc Ni (space group Fm-3m) and solid I₂ (space group Cmce).", "Magnetism: antiferromagnetic, with no net moment. Spins are parallel out to 6.80 Å, and opposed in all of the Ni–Ni pairs at 7.32 Å and in none at 7.85 Å. The spins form alternating (001) layers, 7.0 Å apart. The moments within atomic spheres, whose radii are about 0.4 of each atom's shortest bond and so grow with it, are Ni ±1.44, I ±0.17 μB.", "This is the lowest state found from six collinear starts. On the structure relaxed from parallel spins, rougher runs with fewer k-points give the states these energies in meV per Ni, by the share of Ni–Ni pairs that are opposed: this order (none at 3.93 Å, none at 6.80 Å and all at 7.42 Å), −3.8; parallel, 0; 2/3 at 3.93 Å, 1/3 at 6.80 Å and 1/3 at 7.42 Å, +4.8; 2/3 at 3.93 Å, 2/3 at 6.80 Å and 1/3 at 7.42 Å, +19.0. With each relaxed and with the full k-points, this state lies 3.3 meV per Ni below parallel spins. The list leaves out further states, from +22 up.", "By our own fit to the orders' energies, the couplings compete. So a non-collinear order, which this search leaves out, is likely to be lower.", "Band gap (MS2): 1.28 eV, indirect. The least direct gap is 1.50 eV. That is in the zone of the magnetic cell, which is twice as large as the crystal's primitive cell and folds its bands. Spin–orbit coupling, which is left out, may narrow this gap. In our tests on 207 iodides, pooled over methods from PBE and r²SCAN to hybrids and G₀W₀, it took 0.2 eV off the gap in the median, and up to 0.5."]}, "run_times": {"this_calculation": ["VASP, MS2 single point, 10 runs (light settings): from 45 s (3 atoms, 49 k-points) to 9.7 min (12 atoms, 16 k-points, spin-polarised) on 4 vCPUs, summing to 33 min.", "The learned potential PET-OMat, finite-difference Hessian to precondition DFT's relaxation, 3 runs: from 8 s (6 atoms) to 12 s (3 atoms) on 4 vCPUs (AMD EPYC), summing to 29 s.", "VASP, MS2 relaxation, 3 runs (spin-polarised): from 5.2 min (3 atoms, 64 k-points, 5 steps) to 15 min (6 atoms, 128 k-points, 3 steps) on 16 vCPUs, summing to 25 min.", "VASP, MS2 single point with band energies (6 atoms, 128 k-points, bands at 107 k-points, spin-polarised): 11 min on 16 vCPUs (Intel Xeon).", "Together these used 12 vCPU-hours."]}}